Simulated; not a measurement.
{"subject": "ZnO with S on 6.25% of the O sites (2.6×10²¹ cm⁻³)", "series": ["Dopants on 6.25% of the O sites of ZnO (2.6×10²¹ cm⁻³)", "S on O in ZnO"], "host": {"name": "ZnO", "space_group": "P6_3mc", "conventional_vectors_ang": {"a": [3.235, 0.0, 0.0], "b": [-1.618, 2.802, 0.0], "c": [0.0, 0.0, 5.212]}, "about": "Its lattice was relaxed beforehand in our DFT code, with r²SCAN.", "conduction_edge_at": "Γ", "valence_edge_at": "Γ"}, "cell": {"about": "One neutral dopant in a periodic cell with the undoped lattice, so the dopants form an ordered array, all of them substitutional, with no pairs, clusters or compensating defects. It doesn't show whether so much can be dissolved, or how much of it would be active in a real sample. In particular, one neutral dopant can't form a negative DX centre by taking another's electron.", "formula": "Zn16O15S", "nearest_dopants_apart_ang": 6.5, "vectors_ang": [[6.471, 0.0, 0.0], [3.235, 5.604, 0.0], [0.0, 0.0, 10.423]]}, "structure": {"method": "r²SCAN in VASP 6.6.1 (our patched build), on a k-mesh of 4×4×4, shifted off Γ, with our own optimiser. PBEsol first relaxed 6 starts with no symmetry in a cell of 72 atoms: the dopant on its site, with its neighbours moved out or in, with a bond broken in either of two ways, and shaken. r²SCAN then relaxed the lowest few there, each with the symmetry that it nearly had, and the best once more with no symmetry and a bond stretched. The lowest, and up to three others that might be lower at this concentration, were then relaxed in this cell. A form with less symmetry is taken only if it's lower by about 0.03 eV. In r²SCAN, a dopant whose valence differs from the replaced atom's began with a moment, and unless one is given lost it, or was lower without it. A hybrid's own relaxation, which wasn't run, might trap a carrier that this leaves free.", "site": "O site, beside 4 Zn", "point_group": "3m", "keeps_the_site's_symmetry": true, "dopant's_move_ang": 0.08, "bonds_ang": ["Zn 2.188", "Zn 2.188", "Zn 2.188", "Zn 2.232"], "the_replaced_atom's_bonds_ang": ["Zn 1.971", "Zn 1.971", "Zn 1.971", "Zn 1.978"], "atoms_near_the_dopant_ang": ["S 0.000 0.000 0.000", "Zn -1.754 -1.012 0.830", "Zn 0.000 2.025 0.830", "Zn 1.753 -1.012 0.830", "Zn 0.000 0.000 -2.232"]}, "lattice_strain": {"method": "r²SCAN in VASP 6.6.1 (our patched build): the doped cell's stress, less the undoped cell's and corrected for the plane waves' cutoff and the forces left on its atoms, over the host's stiffness. This is the strain that would free the cell, to first order, averaged over the dopant's orientations. It includes the free carriers' own effect. The bands below are at the undoped lattice, and the gap's further change is the undoped host's under this strain, in r²SCAN.", "known_error": "Against measured lattices, for 17 dopants in Si, Ge, diamond, GaAs, GaSb and two oxides, the median error in the strain over the dopants' density was 0.25 Å³, or 9%, with every sign right, which passed our check. In those oxides, Nb's in SrTiO₃ was 1% too large, and Sn's in In₂O₃ 37% too small. It has no layered host.", "mean_linear_strain_percent": 1.09, "by_axis_percent": {"across c": 1.012, "along c": 1.246}, "linear_strain_over_the_dopants'_density_ang3": 4.12, "gap's_further_change_eV": -0.052}, "bands": {"method": "Each method is a self-consistent run in VASP 6.6.1 (our patched build) on the structure above, with a Gaussian smearing of 0.08 eV and no spin–orbit coupling. Our own script unfolds its orbitals by projecting them on the host's Bloch states. A doped cell's band edge is where most of the weight of the host's edge state has gone, so the dopant's own states may lie in the gap beyond it. Where the dopant splits degenerate states, an edge or valley is the mean of those that fold onto one k-point of the cell. Changes are from the same cell with no dopant, and an edge's own shift is against the mean potential at the cores of the host's atoms beyond the dopant's neighbours. A share on an atom is that of the weight within all the atoms' spheres. Carriers count as free where over half of their orbital (or 35%, if that gives a whole number of them) lies on the host's few states nearest the edge, or nearly all on its nearest dozen, and the edge itself holds some. Two filled orbitals that share one such state evenly count as one. The plane waves reach 430 eV, with the PAW files O_GW, S_GW and Zn_GW. The array folds host states near the conduction edge onto each other, and the dopant's self-consistent potential mixes them. The scattering potential is the root-mean-square matrix element between those that first become nearly level, about 1.05 eV from the edge and 0.60 Å⁻¹ apart, times the cell's volume. Where a second band is nearly level at the same wavevector, the mean includes the element with it too, which may be zero by symmetry. In the Born approximation the rate of scattering between them goes as its square. It isn't a mobility, and says nothing of scattering between other states. It's left out where the dopant mixes them strongly with further levels. Levels are from the doped cell's valence edge, and their ranges are over the k-points that were run. The dopant's own are the states with over a quarter of their weight on it, within the energies that were looked at. For these levels, an edge that isn't well defined is taken as the undoped cell's, aligned by the potential at the cores, or, in a cell with no free carriers or partly filled band, as its lowest empty level, if that is higher.", "known_error": "For 11 isovalent dopants in tetrahedral hosts and In₂O₃, HSE06's change of gap, with the lattice free, always had the measured sign, and a median error of 0.02 eV, or 18% (15 to 34% in the meta-GGAs). It missed our check on the differences between one host's dopants. In our tests on F in ZnO and Al in Si, a cutoff of 620 eV with finer grids moved the meta-GGAs' change of gap, Fermi level and mass by at most 1%. For Al in 54 atoms of Si, a finer k-mesh moved HSE06's by 3%, 1% and under 1%. The array's shape matters. For 147 dopants in two shapes of cell, scaled to one concentration, r²SCAN's change of gap differed by a median of 0.012 eV (28% of it), and for one in ten by over 0.04 eV, or more than its own size.", "HSE06, a screened hybrid": {"k_mesh": "3×3×3, through Γ", "spin": "It was run without spin.", "outcome": "It gives no free carriers.", "undoped_gap_eV": 2.514, "conduction_edge": {"shift_eV": 0.18, "weight_kept_percent": 94, "on_the_dopant_percent": 2.7}, "valence_edge": {"note": "It isn't well defined, since the dopant spreads its weight over levels that lie well apart.", "split_between": [{"shift_eV": -0.136, "weight_percent": 48}, {"shift_eV": 0.514, "weight_percent": 40}]}, "gap_between_the_cell's_filled_and_empty_bands_at_the_k_points_run_eV": 2.18, "conduction_band_at_the_level_that_one_electron_for_each_dopant_would_reach": {"slope_over_the_undoped_band's": 1.01, "with_only_the_seven_nearest_put_down_to_the_array": 1.0, "with_the_array's_own_slowing": 0.98, "weight_kept_percent": 93, "on_the_dopant_percent": 2.8, "mostly_in_its_shell": "p", "on_the_replaced_atom_when_undoped_percent": 3.6}, "scattering_potential_for_electrons_eV_ang3": 42.0, "impurity_bands_in_the_gap": [{"mean_eV": 0.22, "range_eV": [-0.14, 0.51], "filled_percent": 100, "on_the_dopant_percent": 30, "on_its_neighbours_percent": 23, "can_hold_electrons": 2}], "dopant's_own_levels": [{"shell": "p", "lies": "in the gap", "mean_eV": 0.34, "range_eV": [0.28, 0.51], "filled_percent": 100, "on_the_dopant_percent": 30}], "energies_looked_at_eV": [-0.4, 6.2]}, "r²SCAN, a meta-GGA": {"k_mesh": "6×6×6, shifted off Γ", "spin": "It was run without spin.", "outcome": "It gives no free carriers.", "undoped_gap_eV": 1.232, "gap_change_eV": -0.139, "conduction_edge": {"shift_eV": 0.194, "weight_kept_percent": 94, "on_the_dopant_percent": 2.5}, "valence_edge": {"shift_eV": 0.333, "weight_kept_percent": 53, "on_the_dopant_percent": 22.0, "split_between": [{"shift_eV": -0.149, "weight_percent": 36}, {"shift_eV": 0.333, "weight_percent": 53}]}, "gap_between_the_cell's_filled_and_empty_bands_at_the_k_points_run_eV": 1.093, "conduction_band_at_the_level_that_one_electron_for_each_dopant_would_reach": {"slope_over_the_undoped_band's": 1.01, "with_only_the_seven_nearest_put_down_to_the_array": 1.01, "with_the_array's_own_slowing": 0.99, "weight_kept_percent": 92, "on_the_dopant_percent": 2.8, "mostly_in_its_shell": "p", "on_the_replaced_atom_when_undoped_percent": 3.7}, "scattering_potential_for_electrons_eV_ang3": 38.0}, "TASK, a meta-GGA made for band gaps": {"k_mesh": "6×6×6, shifted off Γ", "spin": "It was run without spin.", "outcome": "It gives no free carriers.", "undoped_gap_eV": 2.068, "gap_change_eV": -0.128, "conduction_edge": {"shift_eV": 0.183, "weight_kept_percent": 93, "on_the_dopant_percent": 2.5}, "valence_edge": {"shift_eV": 0.311, "weight_kept_percent": 58, "on_the_dopant_percent": 20.0, "split_between": [{"shift_eV": -0.156, "weight_percent": 32}, {"shift_eV": 0.311, "weight_percent": 57}]}, "gap_between_the_cell's_filled_and_empty_bands_at_the_k_points_run_eV": 1.94, "conduction_band_at_the_level_that_one_electron_for_each_dopant_would_reach": {"slope_over_the_undoped_band's": 1.01, "with_only_the_seven_nearest_put_down_to_the_array": 1.0, "with_the_array's_own_slowing": 0.98, "weight_kept_percent": 92, "on_the_dopant_percent": 2.7, "mostly_in_its_shell": "p", "on_the_replaced_atom_when_undoped_percent": 3.6}, "scattering_potential_for_electrons_eV_ang3": 46.0}, "LAK, a meta-GGA made for gaps and bonding": {"k_mesh": "6×6×6, shifted off Γ", "spin": "It was run without spin.", "outcome": "It gives no free carriers.", "undoped_gap_eV": 1.464, "gap_change_eV": -0.092, "conduction_edge": {"shift_eV": 0.207, "weight_kept_percent": 94, "on_the_dopant_percent": 2.4}, "valence_edge": {"shift_eV": 0.299, "weight_kept_percent": 57, "on_the_dopant_percent": 20.0, "split_between": [{"shift_eV": -0.155, "weight_percent": 33}, {"shift_eV": 0.299, "weight_percent": 56}]}, "gap_between_the_cell's_filled_and_empty_bands_at_the_k_points_run_eV": 1.373, "conduction_band_at_the_level_that_one_electron_for_each_dopant_would_reach": {"slope_over_the_undoped_band's": 1.02, "with_only_the_seven_nearest_put_down_to_the_array": 1.01, "with_the_array's_own_slowing": 0.98, "weight_kept_percent": 92, "on_the_dopant_percent": 2.6, "mostly_in_its_shell": "p", "on_the_replaced_atom_when_undoped_percent": 3.5}, "scattering_potential_for_electrons_eV_ang3": 42.0}, "agreement": "The methods agree on the number of free carriers. At the undoped lattice the gap narrows in r²SCAN, TASK and LAK."}, "run_times": ["PBEsol relaxation of a doped cell in VASP, 6 runs (72 atoms): 530 to 997 s each on 8 vCPUs (AMD EPYC).", "r²SCAN relaxation of a doped cell in VASP, 2 runs (72 atoms): 958 to 3,317 s each on 32 vCPUs (AMD EPYC).", "r²SCAN relaxation of a doped cell in VASP (32 atoms): 601 s on 16 vCPUs (AMD EPYC).", "r²SCAN stress of the doped cell in VASP (32 atoms): 720 s on 16 vCPUs (Intel Xeon).", "r²SCAN stress of the undoped cell in VASP (32 atoms): 1,227 s on 16 vCPUs (AMD EPYC).", "r²SCAN bands of the doped cell in VASP (32 atoms): 487 s on 16 vCPUs (Intel Xeon).", "r²SCAN bands of the undoped cell in VASP (32 atoms): 494 s on 16 vCPUs (AMD EPYC).", "TASK bands of the doped cell in VASP (32 atoms): 678 s on 16 vCPUs (Intel Xeon).", "TASK bands of the undoped cell in VASP (32 atoms): 482 s on 16 vCPUs (AMD EPYC).", "LAK bands of the doped cell in VASP (32 atoms): 577 s on 16 vCPUs (AMD EPYC).", "LAK bands of the undoped cell in VASP (32 atoms): 256 s on 16 vCPUs (AMD EPYC).", "HSE06 bands of the doped cell in VASP (32 atoms): 3,028 s on 32 vCPUs (AMD EPYC).", "HSE06 bands of the undoped cell in VASP (32 atoms): 2,194 s on 32 vCPUs (Intel Xeon)."]}